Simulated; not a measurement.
{"formula": "LiTl2PSe4", "space_group": "I-4", "property": "band gap", "method": {"name": "HSE06, without phonons or spin–orbit coupling, but for the values that name the coupling", "program": "dft", "known_error": "In our tests on 150 semiconductors to which it gave 1 to 4 eV, HSE06 missed the measured gap by 0.3 eV on average, and was up to about 1 eV too narrow in ionic ones."}, "notes": ["HSE06's band edges were sought on its k-mesh, at points where the ground state's bands lie at or near their edges, and where its own levels pointed to a narrower gap. So a place that symmetry doesn't fix is usually taken from those bands, and is only rough.", "The change that spin–orbit coupling makes to the gap is from HSE06 made self-consistent with it.", "In our tests on 16 gaps under 4 eV, HSE06 with the coupling was 0.2 eV narrower than measured on average, and it can be 1 eV narrower in an ionic crystal.", "Coordinates of k are in the reciprocal axes of the conventional cell."], "values": {"band_gap_eV": 2.18, "gap_type": "indirect", "valence_top_at": "near k = (0, 0, 0.67)", "conduction_bottom_at": "zone-boundary point k = (0.5, 0.5, 0.5)", "least_direct_gap_eV": 2.25, "least_direct_gap_at": "near k = (0, 0, 0.74)", "band_gap_with_spin_orbit_eV": 2.05, "least_direct_gap_with_spin_orbit_eV": 2.17}, "structure": {"cell": {"a": 7.415, "c": 7.882}, "sites": [["Li", "2a", 0, 0, 0], ["Tl", "2b", 0, 0, 0.5], ["Tl", "2c", 0, 0.5, 0.25], ["P", "2d", 0, 0.5, 0.75], ["Se", "8g", 0.1402, 0.2878, 0.8985]], "relaxed_in": "r²SCAN+rVV10", "starting_structure": "a calculated one from the Alexandria database"}, "ground_state": {"method": "r²SCAN+rVV10", "program": "dft", "energy_above_hull_meV_per_atom": 44, "band_gap_eV": 1.74, "band_gap_with_spin_orbit_eV": 1.63, "magnetic_order": "none"}, "run_times": {"this_property": ["HSE06 single point with band energies, 2 runs (8 atoms): 22 s (3×3×3 k-mesh, bands at 2 k-points) and 26 s (45 k-points, bands at 6 k-points) on 16 vCPUs (Intel Xeon).", "HSE06+SOC single point with band energies (8 atoms, 3×3×3 k-mesh, bands at 2 k-points): 2.8 min on 16 vCPUs (Intel Xeon).", "Together these used 57 vCPU-minutes."]}}